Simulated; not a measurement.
{"formula": "Nb", "space_group": "Im-3m", "property": "sound speeds, the Debye temperature, and rough estimates of the thermal conductivity", "method": {"name": "Christoffel's equation for sound, starting from the crystal as relaxed in OFR2", "program": "VASP 6.6.1", "run_in": "OFR2", "by_quantity": ["Debye temperature, longitudinal speed of sound, transverse speed of sound: OFR2, from the elastic constants"], "in_general": "The elastic constants, from strained cells in the ground state's own method, give the speeds and the Debye temperature. Cahill's model gives the conductivity of a glass, and Slack's formula a rough one for the crystal, with no scattering calculated and the anharmonicity guessed from Poisson's ratio. In our test on 51 measured crystals, with r²SCAN's elastic constants, Slack's was typically off by a factor of 2.6, either way. The ground state's own program gives the stresses. Our own scripts fit the elastic constants to them, and apply the published formulas."}, "values": {"longitudinal_sound_speed_of_a_polycrystal_in_km/s": 5.02, "shear_sound_speed_of_a_polycrystal_in_km/s": 1.82, "Debye_mean_of_the_sound_speeds_in_km/s": 2.03, "highest_sound_speed_in_any_direction_in_km/s": 5.38, "lowest_sound_speed_in_any_direction_in_km/s": 1.47, "acoustic_impedance_of_a_polycrystal_in_MRayl": 43.4, "Debye_temperature_from_the_elastic_constants_in_K": 231, "least_lattice_thermal_conductivity_at_300_K_by_Cahill's_model_in_W/(m_K)": 0.64, "lattice_thermal_conductivity_at_300_K_by_Slack's_formula_in_W/(m_K)": null}, "structure": {"cell": {"a": 3.293}, "sites": [["Nb", "2a", 0, 0, 0]], "relaxed_in": "OFR2", "starting_structure": "a measured one from the Crystallography Open Database"}, "notes_on_the_results": {"notes": ["Sound, from the elastic constants by VASP's OFR2: in a polycrystal 5.02 km/s lengthwise and 1.82 in shear, from a bulk modulus of 180 GPa, a shear modulus of 28.7 GPa and a density of 8.64 g/cm³. Its acoustic impedance is 43.4 MRayl.", "The three waves' speeds in km/s are 5.38, 1.47 and 1.47 along a. Over all directions they range from 1.47 to 5.38.", "Debye temperature: 231 K, from a mean speed of 2.03 km/s, which is over the single crystal's directions and weights the slowest waves most.", "Cahill's model gives 0.64 W/(m K) at 300 K for the conductivity that its lattice would have as a glass, which is roughly the least that it could have.", "In OFR2 it is a metal, whose electrons carry and scatter heat, so Slack's estimate is left out."]}, "run_times": {"this_calculation": ["The learned potential PET-OMat, finite-difference Hessian to precondition DFT's relaxation, 2 runs (1 atom): 1 s each on 4 vCPUs (Intel Xeon).", "VASP, OFR2 relaxation in a fixed cell for the elastic constants, 2 runs (1 atom, 29×29×29 k-mesh, 1 step): 6.7 to 7.8 min each on 16 vCPUs (AMD EPYC).", "Together these used 3.9 vCPU-hours."]}}